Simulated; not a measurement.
{"formula": "K2NdP2S7", "space_group": "P2_1/c", "property": "orbital make-up of the electronic states", "method": {"name": "r²SCAN+rVV10, with Löwdin's projections of the states", "program": "our DFT code", "known_error": "In our tests on 61 crystals, our DFT code and VASP agreed within 0.05 eV on a centre and 1 point on a share nine times in ten, but another choice of orbitals often changes a share by 10 to 60% of itself, and typically moves a centre by 0.1 eV, or by 0.3 for an early metal's d and 0.7 for a metal's p."}, "notes": ["Our DFT code projects the states on free atoms' orbitals, made orthogonal by Löwdin's method, and our own script averages over energy, so counts and shares are approximate.", "A shell's centre is the mean energy of the middle 80% of its filled states, over all its element's atoms, and its marks are the means around their 10% and 90% points. Its count includes its share of the bonds, so a formally empty shell has one too.", "Energies are from the valence-band top, and states are counted down to −17 eV. A shell may have gaps between its marks, so its centre is a mean and needn't be a level. Weight in a distant band can pull a mark far out, and the centre too.", "The shares of the highest filled and the lowest empty state are means over any states that are degenerate with them. Those within 0.3 eV can differ, since a flatter band nearby can outweigh that state.", "The rest of the states lies in shells that aren't named, such as most elements' outer s, or in no orbital, as between the atoms. Most metals' empty p shells aren't projected on, so their neighbours' counts and shares take in part of that weight.", "The d shell of Nd is wide enough to take in part of the neighbours' states, so its weight in the filled states can be too high.", "The remaining notes are on the crystal's structure and ground state.", "Nd is calculated as trivalent, with its 4f electrons held in the core, so their moment and levels are left out. Its PAW file is pslibrary's, regenerated with an added f projector that was set by agreement with VASP.", "The gap in r²SCAN+rVV10 is usually too narrow, but the 4f levels that are left out, above all Pr's and Tb's, can really lie inside a wide gap, and make the real one narrower still."], "caution": "The crystal's structure or ground state is in some doubt; see the notes after the results.", "structure": {"cell": {"a": 8.94, "b": 6.816, "c": 20.722, "beta": 107.63}, "sites": [["K", "4e", 0.1599, 0.0277, 0.3092], ["K", "4e", 0.2497, 0.5068, 0.4918], ["Nd", "4e", 0.339, 0.0295, 0.6506], ["P", "4e", 0.0411, 0.0081, 0.455], ["P", "4e", 0.4283, 0.5137, 0.3315], ["S", "4e", 0.041, 0.2396, 0.5991], ["S", "4e", 0.0688, 0.7439, 0.0986], ["S", "4e", 0.2111, 0.0112, 0.7622], ["S", "4e", 0.2745, 0.0302, 0.4936], ["S", "4e", 0.4131, 0.072, 0.2204], ["S", "4e", 0.4345, 0.7446, 0.394], ["S", "4e", 0.4803, 0.2273, 0.8918]], "relaxed_in": "r²SCAN+rVV10", "starting_structure": "a measured one from the Crystallography Open Database"}, "values": {"filled_shells": {"K 3p": {"electrons_per_atom": 6.0, "centre_eV": -12.9, "lower_mark_eV": -13.2, "upper_mark_eV": -12.4}, "Nd 5d": {"electrons_per_atom": 1.8, "centre_eV": null, "lower_mark_eV": null, "upper_mark_eV": -0.8}, "P 3p": {"electrons_per_atom": 2.9, "centre_eV": null, "lower_mark_eV": null, "upper_mark_eV": -3.4}, "S 3p": {"electrons_per_atom": 4.7, "centre_eV": -2.1, "lower_mark_eV": -5.4, "upper_mark_eV": -0.5}}, "shares_within_0.3_eV_of_the_valence_band_top_percent": {"S 3p": 95, "Nd 5d": 2, "P 3p": 1, "the rest": 2}, "shares_within_0.3_eV_of_the_conduction_band_bottom_percent": {"Nd 5d": 37, "S 3p": 27, "P 3p": 7, "the rest": 30}, "shares_of_the_highest_filled_state_percent": {"S 3p": 98, "Nd 5d": 1, "the rest": 2}, "shares_of_the_lowest_empty_state_percent": {"Nd 5d": 37, "S 3p": 27, "P 3p": 6, "the rest": 30}}, "ground_state": {"method": "r²SCAN+rVV10", "program": "our DFT code", "energy_above_hull_meV_per_atom": 0, "magnetic_order_without_4f_moments": "none"}, "notes_on_the_results": {"notes": ["Part of Nd 5d lies far down, among the s bands, which pull its lower mark down to −11.0 eV, and can pull its centre too, which comes out at −3.05 eV, so neither is given as a value.", "Part of P 3p lies far down, among the s bands, which pull its lower mark down to −12.7 eV, and can pull its centre too, which comes out at −7.31 eV, so neither is given as a value.", "The highest energy at which K 3p holds most of the states is −12.63 eV, with no empty range between that and the next filled states.", "The remaining notes are on the crystal's structure and ground state.", "Learned potentials relaxed some other structures of this formula and put them higher, and DFT didn't calculate them, so one may still be lower."]}, "run_times": {"this_property": ["Our DFT code, r²SCAN+rVV10 single point with density of states (48 atoms, 36 k-points, 168-point k-mesh for the density of states): 3.9 min on 16 vCPUs (AMD EPYC)."]}}